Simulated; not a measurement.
{"formula": "Cs4Pa3O10", "space_group": "I4/mmm", "property": "phonon spectrum", "method": {"name": "harmonic phonons by finite displacements in r²SCAN", "program": "The DFT code for the forces and phonopy 4.13 for the interpolation, with our own scripts for the force constants and sums", "known_error": "In our tests on crystals that r²SCAN makes metals without moments, the entropy at 298 K was typically 2% from the measured one and at worst 13% too low (13 crystals), the highest optical frequency at Γ, without any longitudinal shift, typically 4% and at worst 14% (14), and the zone's boundary wasn't tested."}, "notes": ["The force constants are from frozen waves at 4 distinct wavevectors, on a superlattice that is at least 8 Å across. The softest waves were calculated again with more k-points.", "The electrons are smeared by 0.15 eV, which weakens any anomaly that comes from the Fermi surface.", "On a superlattice under 10 Å across the displacements may be off by 5% or more, since it has few of the long waves on which they rest.", "The sums over the modes are given whether or not the crystal survives to each temperature, and leave out anharmonicity, thermal expansion and the electrons' part.", "The k-points can move a metal's low modes far: in our tests a denser mesh raised one by half in one metal, and made a large imaginary one real in another.", "An instability that the Fermi surface causes between the calculated wavevectors could be missed, as could a weak one to a uniform strain.", "The Debye temperature is that of a Debye spectrum with the same mean frequency, and can lie far from the usual one, which rests on the sound waves.", "The dispersion's lines are in the reciprocal axes of the conventional cell, and run from Γ up to the wave that doubles the primitive cell. A point with * is interpolated, which is least sure for the lowest branches, and can make a real mode imaginary. On a superlattice under 10 Å across, a low mode with * can be off by half or more, as one was in our test of HfVGe.", "Wavevectors q are in the reciprocal axes of the conventional cell.", "The vibrations are calculated without spin–orbit coupling, which can shift them with such heavy atoms.", "The remaining notes are on the crystal's structure and ground state.", "Few compounds of Pa have been made, so a missing competing phase is likelier than usual."], "caution": "Some of these results are doubtful; see the notes after them.", "structure": {"cell": {"a": 4.44, "c": 32.779}, "sites": [["Cs", "4e", 0, 0, 0.2919], ["Cs", "4e", 0, 0, 0.4319], ["Pa", "2a", 0, 0, 0], ["Pa", "4e", 0, 0, 0.1354], ["O", "4c", 0, 0.5, 0], ["O", "4e", 0, 0, 0.0663], ["O", "4e", 0, 0, 0.1962], ["O", "8g", 0, 0.5, 0.1353]], "relaxed_in": "r²SCAN", "starting_structure": "a calculated one from the Alexandria database"}, "values": {"has_imaginary_modes": false, "highest_frequency_cm-1": 720, "optical_frequencies_at_gamma_cm-1": [35, 35, 52, 52, 69, 71, 73, 73, 79, 79, 93, 99, 99, 107, 107, 107, 115, 142, 197, 197, 199, 199, 227, 227, 227, 227, 233, 237, 237, 237, 244, 244, 247, 247, 254, 257, 297, 323, 330, 330, 342, 367, 367, 367, 367, 460, 569, 628], "frequencies_at_zone_boundary_cm-1": {"q = (0, 0, 1)": [13, 13, 29, 29, 29, 53, 57, 57, 69, 69, 80, 80, 82, 89, 99, 99, 107, 107, 108, 113, 144, 198, 198, 199, 199, 227, 227, 228, 228, 233, 236, 237, 237, 244, 244, 247, 247, 252, 257, 298, 323, 330, 330, 343, 367, 367, 367, 367, 461, 571, 628], "q = (1/2, 0, 1/2)": [60, 61, 61, 62, 70, 73, 78, 80, 86, 87, 87, 88, 90, 91, 91, 91, 123, 155, 155, 160, 162, 165, 178, 195, 209, 210, 210, 228, 229, 237, 240, 247, 249, 254, 257, 263, 264, 272, 300, 314, 316, 324, 343, 356, 362, 363, 413, 431, 586, 603, 640], "q = (1/2, 1/2, 0)": [62, 62, 69, 69, 75, 75, 90, 91, 94, 96, 96, 98, 98, 118, 141, 141, 142, 143, 143, 143, 170, 172, 172, 172, 176, 176, 178, 196, 196, 200, 220, 220, 263, 263, 268, 268, 283, 284, 292, 300, 300, 316, 320, 320, 326, 345, 470, 480, 652, 680, 720]}, "dispersion_cm-1": {"(ζ, 0, 0)": {"ζ = 0": [0, 0, 0, 35, 35, 52, 52, 69, 71, 73, 73, 79, 79, 93, 99, 99, 107, 107, 107, 115, 142, 197, 197, 199, 199, 227, 227, 227, 227, 233, 237, 237, 237, 244, 244, 247, 247, 254, 257, 297, 323, 330, 330, 342, 367, 367, 367, 367, 460, 569, 628], "ζ = 1/2*": [60, 61, 61, 62, 70, 73, 78, 80, 86, 87, 87, 88, 90, 91, 91, 91, 123, 155, 155, 160, 162, 165, 178, 195, 209, 210, 210, 228, 229, 237, 240, 247, 249, 254, 257, 263, 264, 272, 300, 315, 316, 324, 343, 356, 362, 363, 413, 431, 586, 603, 640], "ζ = 1": [13, 13, 29, 29, 29, 53, 57, 57, 69, 69, 80, 80, 82, 89, 99, 99, 107, 107, 108, 113, 144, 198, 198, 199, 199, 227, 227, 228, 228, 233, 236, 237, 237, 244, 244, 247, 247, 252, 257, 298, 323, 330, 330, 343, 367, 367, 367, 367, 461, 571, 628]}, "(ζ, ζ, 0)": {"ζ = 0": [0, 0, 0, 35, 35, 52, 52, 69, 71, 73, 73, 79, 79, 93, 99, 99, 107, 107, 107, 115, 142, 197, 197, 199, 199, 227, 227, 227, 227, 233, 237, 237, 237, 244, 244, 247, 247, 254, 257, 297, 323, 330, 330, 342, 367, 367, 367, 367, 460, 569, 628], "ζ = 1/4*": [51, 56, 60, 60, 64, 71, 76, 76, 81, 87, 87, 89, 100, 117, 123, 126, 135, 136, 139, 147, 150, 169, 170, 190, 194, 195, 198, 219, 222, 235, 238, 256, 259, 265, 267, 271, 283, 291, 297, 304, 304, 308, 311, 323, 324, 329, 444, 450, 594, 606, 642], "ζ = 1/2": [62, 62, 69, 69, 75, 75, 90, 91, 94, 96, 96, 98, 98, 118, 141, 141, 142, 143, 143, 143, 170, 172, 172, 172, 176, 176, 178, 196, 196, 200, 220, 220, 263, 263, 268, 268, 283, 284, 292, 300, 300, 316, 320, 320, 326, 345, 470, 480, 652, 680, 720]}, "(0, 0, ζ)": {"ζ = 0": [0, 0, 0, 35, 35, 52, 52, 69, 71, 73, 73, 79, 79, 93, 99, 99, 107, 107, 107, 115, 142, 197, 197, 199, 199, 227, 227, 227, 227, 233, 237, 237, 237, 244, 244, 247, 247, 254, 257, 297, 323, 330, 330, 342, 367, 367, 367, 367, 460, 569, 628], "ζ = 1/2*": [9, 9, 18, 32, 32, 54, 54, 60, 71, 71, 78, 80, 80, 91, 99, 99, 107, 107, 107, 114, 143, 198, 198, 199, 199, 227, 227, 228, 228, 233, 237, 237, 237, 244, 244, 247, 247, 253, 257, 298, 323, 330, 330, 343, 367, 367, 367, 367, 460, 570, 628], "ζ = 1": [13, 13, 29, 29, 29, 53, 57, 57, 69, 69, 80, 80, 82, 89, 99, 99, 107, 107, 108, 113, 144, 198, 198, 199, 199, 227, 227, 228, 228, 233, 236, 237, 237, 244, 244, 247, 247, 252, 257, 298, 323, 330, 330, 343, 367, 367, 367, 367, 461, 571, 628]}}, "density_of_states": {"bin_width_cm-1": 40, "percent_of_modes": [1, 15, 15, 10, 8, 11, 12, 11, 6, 1, 2, 2, 0, 0, 1, 2, 1, 0]}, "mean_frequency_cm-1": 219, "mean_frequency_by_element_cm-1": {"Cs": 81, "Pa": 146, "O": 295}, "debye_temperature_of_the_mean_frequency_K": 419, "widest_gap_cm-1": 0, "zero_point_energy_meV_per_atom": 40.7, "vibrational_free_energy_meV_per_atom": {"50 K": 40, "100 K": 37, "200 K": 19, "298 K": -7, "600 K": -131, "1000 K": -353}, "vibrational_entropy_J_per_K_mol_atoms": {"50 K": 3.6, "100 K": 10.3, "200 K": 22.0, "298 K": 30.4, "600 K": 46.8, "1000 K": 59.2}, "isochoric_heat_capacity_J_per_K_mol_atoms": {"50 K": 6.5, "100 K": 13.3, "200 K": 19.9, "298 K": 22.2, "600 K": 24.2, "1000 K": 24.7}, "isochoric_specific_heat_at_298_K_J_per_g_K": 0.273, "mean_on_site_force_constant_N_per_m": {"Cs": 57, "Pa": 385, "O": 98}, "rms_displacement_along_one_axis_at_298_K_Å": {"Cs": 0.104, "Pa": 0.062, "O": 0.103}, "rms_displacement_along_one_axis_at_0_K_Å": {"Cs": 0.041, "Pa": 0.026, "O": 0.066}, "rms_displacement_by_axis_at_298_K_Å": {"Cs": {"c": 0.103, "perpendicular to c": 0.105}, "Pa": {"c": 0.065, "perpendicular to c": 0.06}, "O": {"c": 0.102, "perpendicular to c": 0.104}}}, "ground_state": {"method": "r²SCAN", "program": "dft", "energy_above_hull_meV_per_atom": 24, "magnetic_order": "none"}, "notes_on_the_results": {"notes": ["The zone's boundary is listed only where a wave doubles the cell. The softest mode there has 54% of its kinetic energy on Pa, 34% on Cs and 12% on O, and moves the atoms mostly perpendicular to c.", "The spectrum has no gap wider than 6 cm⁻¹.", "It's calculated as a metal, without LO–TO splitting, so if the real crystal has a gap, the top of each band of modes may be too low.", "The remaining notes are on the crystal's structure and ground state.", "By the formula's charges, its anions' p bands have holes, which r²SCAN tends to spread too far. A real crystal would probably trap those, on single anions or between two, and so have a gap.", "Spin–orbit coupling takes the ground state's density of states at the Fermi level from 0.39 to 0.25 per eV per atom."]}, "run_times": {"this_property": ["r²SCAN single point (17 atoms, 200 k-points): 72 s on 4 vCPUs (Intel Xeon).", "r²SCAN single point, 60 runs: from 27 s (17 atoms, 648 k-points) to 6.1 min (34 atoms, 324 k-points) on 16 vCPUs, summing to 2.0 h.", "phonopy, phonon spectrum and thermal properties from given force constants (17 atoms): 2 s on 4 vCPUs (AMD EPYC).", "phonopy, phonon density of states from given force constants (17 atoms): 1 s on 4 vCPUs (AMD EPYC).", "phonopy, phonon dispersion from given force constants (17 atoms): 1 s on 4 vCPUs (AMD EPYC).", "Together these used 31 vCPU-hours."]}}